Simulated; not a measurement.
{"formula": "HgCrIO6", "space_group": "P312", "property": "electric field gradients and quadrupole couplings", "method": {"name": "r²SCAN", "program": "dft", "known_error": "These runs use the DFT code's usual PAW data, as the ground state did."}, "notes": ["The gradients are for atoms at rest. Vzz is the tensor's principal value of largest size. A coupling is the size of eQVzz/h, for the isotope's tabulated quadrupole moment Q (Stone, IAEA, INDC(NDS)-0833, 2021).", "Spin–orbit coupling is left out, which can move the gradients at and beside Hg and I. In our tests it moved some heavy elements' by next to nothing, and Bi's in Bi₂Se₃ by over half.", "We haven't compared a gradient at Hg with measurement, so the known error doesn't cover it.", "The gradients are those of the magnetic state, whose order, uneven filling of the orbitals or slight distortion can give a site a gradient or an asymmetry that the structure's symmetry forbids. Where it makes a site's atoms differ, the largest is given. An NQR line leaves out the hyperfine field of that order, which would split it.", "The remaining notes are on the crystal's structure and ground state.", "r²SCAN can choose the wrong magnetic order, or give one to a crystal that really has none."], "caution": "The crystal's structure or ground state is in some doubt; see the notes after the results.", "structure": {"cell": {"a": 5.136, "c": 4.945}, "sites": [["Hg", "1a", 0, 0, 0], ["Cr", "1d", "1/3", "2/3", 0.5], ["I", "1f", "2/3", "1/3", 0.5], ["O", "6l", 0.3771, 0.0106, 0.7132]], "relaxed_in": "r²SCAN", "starting_structure": "a calculated one from the Alexandria database"}, "values": {"sites": {"Hg": {"Vzz_1e21_V_per_m2": -5.93, "asymmetry": 0.05, "Vzz_axis": "along c", "isotope": "201Hg", "quadrupole_coupling_size_MHz": 55.5, "highest_NQR_line_MHz": 27.8}, "Cr": {"Vzz_1e21_V_per_m2": 1.41, "asymmetry": 0.01, "isotope": "53Cr", "quadrupole_coupling_size_MHz": 5.1, "highest_NQR_line_MHz": 2.55}, "I": {"Vzz_1e21_V_per_m2": 4.18, "asymmetry": 0.07, "isotope": "127I", "quadrupole_coupling_size_MHz": 69.5, "highest_NQR_line_MHz": 20.8}, "O": {"Vzz_1e21_V_per_m2": 13.2, "asymmetry": 0.65, "isotope": "17O", "quadrupole_coupling_size_MHz": 8.2, "highest_NQR_line_MHz": 2.3}}}, "ground_state": {"method": "r²SCAN", "program": "dft", "energy_above_hull_meV_per_atom": 46, "magnetic_order": "antiferromagnetic"}, "notes_on_the_results": {"notes": ["The remaining notes are on the crystal's structure and ground state.", "A non-collinear magnetic order, of which none was calculated, is likely to be lower.", "Without a U, the gap in r²SCAN of a compound with moments on an open d shell can be several times too narrow."]}, "run_times": {"this_property": ["r²SCAN single point with electric field gradients (18 atoms, 256 k-points, spin-polarised): 60 s on 16 vCPUs (Intel Xeon)."]}}